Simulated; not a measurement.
{"formula": "TaIr5Ga4", "space_group": "P4/mmm", "property": "relaxed structure and formation energy", "method": {"name": "r²SCAN", "program": "our DFT code", "known_error": "On alloys and other crystals with few anions or none in our tests, it missed measured formation enthalpies by 0.05 eV per atom and volumes by 1.5% on average. Its competing phases and elements may have used any of our builds. Put on one zero, their energies agreed within 0.13 meV per atom in nine of ten, but about one magnetic run in fifty ended in another state."}, "notes": ["A learned potential took the relaxation's first steps, and DFT finished it. No distortion of lower symmetry was looked for, except any that an order of spins or orbitals brings, so the crystal may be unstable against one.", "The values with spin–orbit coupling rest on a further run, with no atom moved. All the others leave it out. In our tests on six compounds, our DFT code and VASP differed by 0.01 eV per atom on average in the coupling's effect on the formation energy.", "The hull is built from a list of measured and predicted phases of these elements, in the same method. Most of those were relaxed by a learned potential and then loosely by DFT, which in a few left the potential's cell as it was.", "In our tests the cohesive energies of 22 transition metals missed by 0.4 eV per atom on average, and a compound carries its elements' errors in proportion.", "The states at the Fermi level are averaged over about 0.1 eV.", "A label such as Ir1 counts that element's sites, in the structure's order.", "The formation energy is relative to bcc Ta, fcc Ir and α-Ga.", "Our list of phases has no other structure of this formula, so none was compared."], "values": {"formation_energy_eV_per_atom": -0.515, "energy_above_hull_meV_per_atom": 86, "cohesive_energy_eV_per_atom": 6.01, "band_gap_eV": 0.0, "states_at_fermi_level_per_eV_per_atom": 0.26, "unenhanced_sommerfeld_coefficient_mJ_per_K2_per_mol_of_atoms": 0.6, "density_g_per_cm3": 16.61, "volume_Å3_per_atom": 14.2, "magnetic_order": "none", "formation_energy_with_spin_orbit_eV_per_atom": -0.491, "band_gap_with_spin_orbit_eV": 0.0, "states_at_fermi_level_with_spin_orbit_per_eV_per_atom": 0.26, "dimensions_of_bonding": 3, "is_polar": false, "nearest_neighbours_Å": {"Ir–Ga": 2.6, "Ta–Ir": 2.82}, "neighbours": {"Ta": "8 Ir at 2.82 Å and 4 Ta at 2.94 Å [cuboctahedron]", "Ir1": "8 Ga at 2.61 Å and 4 Ir at 2.94 Å", "Ir2": "4 Ga at 2.60 Å, 4 Ta at 2.82 Å and 4 Ir at 2.94 Å", "Ir3": "8 Ga (4 at 2.60 and 4 at 2.63 Å) and 4 Ir at 2.94 Å", "Ga1": "8 Ir (4 at 2.60 and 4 at 2.63 Å) and 4 Ga at 2.94 Å", "Ga2": "8 Ir (4 at 2.60 and 4 at 2.61 Å) and 4 Ga at 2.94 Å"}, "shortest_distances_of_other_pairs_Å": {"Ta–Ga": 3.46}, "lowest_mixture_of_other_formulas": [{"formula": "Ir3Ga5", "space_group": "P-4n2", "share_of_atoms": 0.6, "formation_energy_eV_per_atom": -0.517, "structure_is_from": "the Materials Project"}, {"formula": "TaIr3", "space_group": "Pm-3m", "share_of_atoms": 0.3, "formation_energy_eV_per_atom": -0.751, "structure_is_from": "the Materials Project"}, {"formula": "Ir2TaGa", "space_group": "I4/mmm", "share_of_atoms": 0.1, "formation_energy_eV_per_atom": -0.657, "structure_is_from": "Alexandria"}], "energy_above_that_mixture_meV_per_atom": 86}, "structure": {"cell": {"a": 2.943, "c": 16.404}, "sites": [["Ta", "1a", 0, 0, 0], ["Ir", "1d", 0.5, 0.5, 0.5], ["Ir", "2h", 0.5, 0.5, 0.1159], ["Ir", "2h", 0.5, 0.5, 0.3086], ["Ga", "2g", 0, 0, 0.2109], ["Ga", "2g", 0, 0, 0.4038]], "relaxed_in": "r²SCAN", "before_relaxation": {"source": "a calculated one from the Alexandria database", "space_group": "P4/mmm", "cell": {"a": 2.964, "c": 16.654}, "sites": [["Ta", "1a", 0, 0, 0], ["Ir", "1d", 0.5, 0.5, 0.5], ["Ir", "2h", 0.5, 0.5, 0.1146], ["Ir", "2h", 0.5, 0.5, 0.3064], ["Ga", "2g", 0, 0, 0.2099], ["Ga", "2g", 0, 0, 0.4031]]}}, "notes_on_the_results": {"notes": ["No lower state came from starting with parallel or opposed spins. The first, coarse run had moments, which died in the relaxation."]}, "run_times": {"relaxation_and_ground_state": ["The learned potential PET-MAD, first guess at the structure, which DFT may not use (10 atoms): 10 s on 4 vCPUs (AMD EPYC).", "Our DFT code, r²SCAN single point, 6 runs (10 atoms): from 16 s (288 k-points, light settings) to 33 s (288 k-points, spin-polarised, light settings) on 4 vCPUs, summing to 2.5 min.", "Our DFT code, r²SCAN single point, 4 runs (20 atoms, 144 k-points, spin-polarised, light settings): 12 to 15 s each on 16 vCPUs (AMD EPYC), summing to 54 s.", "Our DFT code, r²SCAN relaxation, 2 runs (10 atoms, 324 k-points, spin-polarised, 7 steps): 27 to 28 s each on 16 vCPUs (Intel Xeon).", "Our DFT code, r²SCAN single point with band energies (10 atoms, 507 k-points, bands at 169 k-points): 11 s on 16 vCPUs (AMD EPYC).", "Our DFT code, r²SCAN single point with density of states (10 atoms, 162 k-points, 1,296-point k-mesh for the density of states): 22 s on 4 vCPUs (AMD EPYC).", "Our DFT code, r²SCAN+SOC single point with density of states (10 atoms, 162 k-points, 1,296-point k-mesh for the density of states): 24 s on 16 vCPUs (AMD EPYC).", "Together these used 51 vCPU-minutes."]}}